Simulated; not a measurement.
{"formula": "SrRuAl11", "space_group": "C2/m", "property": "relaxed structure and formation energy", "method": {"name": "r²SCAN", "program": "dft", "known_error": "On alloys and other crystals with few anions or none in our tests, it missed measured formation enthalpies by 0.05 eV per atom and volumes by 1.5% on average. Its competing phases and elements may have used any of our builds. Put on one zero, their energies agreed within 0.13 meV per atom in nine of ten, but about one magnetic run in fifty ended in another state."}, "notes": ["A learned potential took the relaxation's first steps, and DFT finished it. No distortion of lower symmetry was looked for, except any that an order of spins or orbitals brings, so the crystal may be unstable against one.", "The hull is built from a list of measured and predicted phases of these elements, in the same method. Most of those were relaxed by a learned potential and then loosely by DFT, which in a few left the potential's cell as it was.", "In our tests the cohesive energies of 22 transition metals missed by 0.4 eV per atom on average, and a compound carries its elements' errors in proportion.", "The states at the Fermi level are averaged over about 0.1 eV.", "A label such as Al1 counts that element's sites, in the structure's order.", "The formation energy is relative to fcc Sr (ferromagnetic in r²SCAN, unlike the real metal; the moments lower that metal by about 8 meV per Sr atom), hcp Ru and fcc Al.", "Our list of phases has no other structure of this formula, so none was compared."], "structure": {"cell": {"a": 5.243, "b": 12.771, "c": 7.153, "beta": 110.73}, "sites": [["Sr", "2a", 0, 0, 0], ["Ru", "2d", 0, 0.5, 0.5], ["Al", "2c", 0, 0, 0.5], ["Al", "4e", 0.25, 0.25, 0], ["Al", "8j", 0.1094, 0.3892, 0.2318], ["Al", "8j", 0.1887, 0.1738, 0.3618]], "relaxed_in": "r²SCAN", "before_relaxation": {"source": "a calculated one from the Alexandria database", "space_group": "C2/m", "cell": {"a": 5.26, "b": 12.781, "c": 7.248, "beta": 109.81}, "sites": [["Sr", "2a", 0, 0, 0], ["Ru", "2d", 0, 0.5, 0.5], ["Al", "2c", 0, 0, 0.5], ["Al", "4e", 0.25, 0.25, 0], ["Al", "8j", 0.111, 0.3895, 0.2321], ["Al", "8j", 0.1893, 0.174, 0.3621]]}}, "values": {"formation_energy_eV_per_atom": -0.242, "energy_above_hull_meV_per_atom": 44, "cohesive_energy_eV_per_atom": 3.9, "band_gap_eV": 0.0, "states_at_fermi_level_per_eV_per_atom": 0.38, "unenhanced_sommerfeld_coefficient_mJ_per_K2_per_mol_of_atoms": 0.9, "density_g_per_cm3": 3.6, "volume_Å3_per_atom": 17.23, "magnetic_order": "none", "dimensions_of_bonding": 3, "is_polar": false, "nearest_neighbours_Å": {"Ru–Al": 2.61, "Al–Al": 2.62, "Sr–Al": 3.28}, "neighbours": {"Sr": "18 Al at 3.28 to 3.58 Å and 2 Ru at 3.61 Å", "Ru": "10 Al (4 at 2.61, 2 at 2.62 and 4 at 2.72 Å) and 2 Sr at 3.61 Å [icosahedron]", "Al1": "2 Ru at 2.62 Å, 8 Al (4 at 2.66 and 4 at 2.75 Å) and 2 Sr at 3.58 Å [icosahedron]", "Al2": "10 Al at 2.62 to 2.95 Å and 2 Sr at 3.45 Å [icosahedron]", "Al3": "1 Ru at 2.61 Å, 9 Al at 2.66 to 3.10 Å and 2 Sr at 3.35 and 3.37 Å [distorted icosahedron]", "Al4": "12 Al at 2.69 to 3.27 Å, 1 Ru at 2.72 Å and 1 Sr at 3.28 Å"}, "lowest_mixture_of_other_formulas": [{"formula": "RuAl6", "space_group": "Cmcm", "share_of_atoms": 0.538, "formation_energy_eV_per_atom": -0.346, "structure_is_from": "the Materials Project"}, {"formula": "SrAl4", "space_group": "I4/mmm", "share_of_atoms": 0.385, "formation_energy_eV_per_atom": -0.26, "structure_is_from": "the Materials Project"}, {"formula": "Al", "share_of_atoms": 0.077}], "energy_above_that_mixture_meV_per_atom": 44}, "notes_on_the_results": {"notes": ["No lower state came from starting with parallel or opposed spins."]}, "run_times": {"relaxation_and_ground_state": ["The learned potential PET-MAD, first guess at the structure, which DFT may not use (13 atoms): 11 s on 4 vCPUs (AMD EPYC).", "r²SCAN single point, 3 runs (13 atoms): from 11 s (160 k-points, light settings) to 14 s (48 k-points, spin-polarised) on 4 vCPUs, summing to 36 s.", "r²SCAN single point, 7 runs: from 8 s (13 atoms, 160 k-points, spin-polarised, light settings) to 19 s (26 atoms, 96 k-points, spin-polarised, light settings) on 16 vCPUs (AMD EPYC), summing to 81 s.", "r²SCAN relaxation, 2 runs (13 atoms): 12 s (192 k-points, 5 steps) and 21 s (384 k-points, 4 steps) on 16 vCPUs (AMD EPYC).", "r²SCAN single point with band energies (13 atoms, 240 k-points, bands at 294 k-points): 12 s on 16 vCPUs (AMD EPYC).", "Together these used 37 vCPU-minutes."]}}